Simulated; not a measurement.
{"formula": "H2S", "space_group": "I4_1/acd", "property": "electric field gradients and quadrupole couplings", "method": {"name": "r²SCAN+rVV10", "program": "dft", "known_error": "In our tests on 74 crystals, 83 quadrupole couplings of various elements lay typically 10% from the measured ones, and within 25% four times in five, though small ones can be far off."}, "notes": ["The gradients are for atoms at rest. Vzz is the tensor's principal value of largest size. A coupling is the size of eQVzz/h, for the isotope's tabulated quadrupole moment Q (Stone, IAEA, INDC(NDS)-0833, 2021).", "Our tests had no ²H.", "The remaining notes are on the crystal's structure and ground state.", "In a crystal of molecules, the gap in r²SCAN+rVV10 was typically 35 to 45% narrower than by G₀W₀ in our tests."], "caution": "The crystal's structure or ground state is in some doubt; see the notes after the results.", "values": {"sites": {"H": {"Vzz_1e21_V_per_m2": 2.18, "asymmetry": 0.15, "isotope": "2H", "quadrupole_coupling_size_MHz": 0.151, "highest_NQR_line_MHz": 0.119}, "S": {"Vzz_1e21_V_per_m2": -23.1, "asymmetry": 0.61, "Vzz_axis": "at 90° to the line to its nearest atom, an H", "isotope": "33S", "quadrupole_coupling_size_MHz": 38.8, "highest_NQR_line_MHz": 20.6}}}, "structure": {"origin_choice": 2, "cell": {"a": 8.049, "c": 11.613}, "sites": [["H", "32g", 0.0192, -0.0091, 0.3344], ["S", "16e", 0.4053, 0, 0.25]], "relaxed_in": "r²SCAN+rVV10", "starting_structure": "a calculated one from the Materials Project"}, "ground_state": {"method": "r²SCAN+rVV10", "program": "dft", "energy_above_hull_meV_per_atom": 41, "magnetic_order": "none"}, "notes_on_the_results": {"notes": ["By Löwdin's projections, S's p orbital along the axis of Vzz holds 1.97 electrons, and the two across it 1.27 each on average. These counts move charge from anions to cations, so they compare only between sites with like neighbours, and to about 0.03 electron. In our tests such counts followed large changes of a gradient, but not always those of about 10%.", "The remaining notes are on the crystal's structure and ground state.", "The crystal's relaxation moved far from the starting structure.", "The crystal lies 41 meV per atom above another structure of this formula, one from the Materials Project in space group Pbcm."]}, "run_times": {"this_property": ["r²SCAN+rVV10 single point with electric field gradients (24 atoms, 5×5×5 k-mesh): 10 s on 16 vCPUs (Intel Xeon).", "r²SCAN+rVV10 single point (24 atoms, 5×5×5 k-mesh): 6 s on 16 vCPUs (AMD EPYC).", "Together these used 4.3 vCPU-minutes."]}}